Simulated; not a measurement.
{"formula": "VRh5Zn4", "space_group": "P4/mmm", "property": "magnetic ground state among collinear orders", "method": {"name": "r²SCAN", "program": "dft", "known_error": "On metals of V to Ni other than oxides and halides in our tests, it told rightly whether a magnet has a net moment or is an antiferromagnet in 82 of 96, made strong magnets' net moments 14% too large on average, and gave moments to 13 of 22 that have no magnetic order. Its competing phases and elements may have used any of our builds. Put on one zero, their energies agreed within 0.13 meV per atom in nine of ten, but about one magnetic run in fifty ended in another state."}, "notes": ["The moments are spins alone, and a site's is that within a sphere whose radius is about 0.4 of its atom's shortest bond.", "The polarisation is averaged over about 0.1 eV.", "Moments that are too large can reverse the polarisation's sign, as they do in iron.", "In our tests r²SCAN made most magnetic metals' net moments too large, a few by over half. A weak moment can be several times too large, and even a large one may not be real."], "caution": "Some of these results are doubtful; see the notes after them.", "values": {"magnetic_order": "ferromagnetic", "kind_of_order_is_decided_in_this_method": false, "net_moment_μB_per_formula_unit": 0.84, "magnetisation_T": 0.073, "site_moments_μB": {"V": 0.77}, "spin_polarisation_at_fermi_level_percent": 27, "list_of_orders": [{"order": "parallel spins", "energy_meV_per_magnetic_atom": 0}, {"order": "spins opposed in none of the V–V pairs at 2.99 Å, none at 4.23 Å and all at 14.92 Å", "energy_meV_per_magnetic_atom": 1.4}, {"order": "spins opposed in 1/4 of the V–V pairs at 2.99 Å, half at 4.23 Å and none at 14.92 Å", "energy_meV_per_magnetic_atom": 21}, {"order": "spins opposed in half of the V–V pairs at 2.99 Å, all at 4.23 Å and none at 14.92 Å (0.6 μB on V)", "energy_meV_per_magnetic_atom": 35}]}, "structure": {"cell": {"a": 2.991, "c": 14.919}, "sites": [["V", "1a", 0, 0, 0], ["Rh", "1d", 0.5, 0.5, 0.5], ["Rh", "2h", 0.5, 0.5, 0.0981], ["Rh", "2h", 0.5, 0.5, 0.3001], ["Zn", "2g", 0, 0, 0.2038], ["Zn", "2g", 0, 0, 0.4009]], "relaxed_in": "r²SCAN", "starting_structure": "a calculated one from the Open Quantum Materials Database"}, "ground_state": {"method": "r²SCAN", "program": "dft", "energy_above_hull_meV_per_atom": 41}, "notes_on_the_results": {"notes": ["By their coarse meshes of k-points, the list's energies can be several meV off.", "The magnetic order is undecided, since the lowest states are too close to rank with confidence. One of them has opposed spins and no net moment, and the values are for another.", "This is the lowest state found from nine collinear starts. The list's distances and energies, per V, are from rougher runs with fewer k-points, on the structure relaxed from parallel spins. With the full k-points, and relaxed only where that promised a gain, the best other state lies 0.6 meV per V higher. The list leaves out further states, from +36 up."]}}